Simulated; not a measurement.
{"formula": "CoRuRh2", "space_group": "Pmmm", "property": "magnetic ground state among collinear orders", "method": {"name": "r²SCAN", "program": "dft", "known_error": "On metals of V to Ni other than oxides and halides in our tests, it told rightly whether a magnet has a net moment or is an antiferromagnet in 82 of 96, made strong magnets' net moments 14% too large on average, and gave moments to 13 of 22 that have no magnetic order. Its competing phases and elements may have used any of our builds. Put on one zero, their energies agreed within 0.13 meV per atom in nine of ten, but about one magnetic run in fifty ended in another state."}, "notes": ["The moments are spins alone, and a site's is that within a sphere whose radius is about 0.4 of its atom's shortest bond.", "r²SCAN puts the magnetic metals Cr, Fe and Co too low in energy beside many of their compounds, so one that has been made can seem unstable, most of all where that element is among its competing phases.", "Plain r²SCAN's moments in the antiferromagnetic metals that we tested were about right where the measured ones are large, but 1 to 2 μB too high where those are about 2 μB or less. Plain r²SCAN also gives moments, small or large, to many metals that have no magnetic order."], "caution": "Some of these results are doubtful; see the notes after them.", "structure": {"cell": {"a": 2.66, "b": 3.741, "c": 5.254}, "sites": [["Co", "1a", 0, 0, 0], ["Ru", "1c", 0, 0, 0.5], ["Rh", "2t", 0.5, 0.5, 0.2458]], "relaxed_in": "r²SCAN", "starting_structure": "a calculated one from the Alexandria database"}, "values": {"magnetic_order": "antiferromagnetic", "kind_of_order_is_decided_in_this_method": true, "net_moment_μB_per_formula_unit": 0.0, "site_moments_μB": {"Co": [2.05, -2.05], "Rh": [0.19, -0.19]}, "list_of_orders": [{"order": "the ground state's order (spins opposed in none of the Co–Co pairs at 2.66 Å, none at 3.74 Å, all at 5.27 Å and none at 5.32 Å)", "energy_meV_per_magnetic_atom": -12.2}, {"order": "spins opposed in none of the Co–Co pairs at 2.66 Å, none at 3.74 Å, half at 5.27 Å and none at 5.32 Å", "energy_meV_per_magnetic_atom": -11.2}, {"order": "parallel spins", "energy_meV_per_magnetic_atom": 0}, {"order": "spins opposed in none of the Co–Co pairs at 2.66 Å, all at 3.74 Å, none at 5.27 Å and none at 5.32 Å", "energy_meV_per_magnetic_atom": 41}, {"order": "spins opposed in all of the Co–Co pairs at 2.66 Å, all at 3.74 Å, all at 5.27 Å and none at 5.32 Å", "energy_meV_per_magnetic_atom": 61}]}, "ground_state": {"method": "r²SCAN", "program": "dft", "energy_above_hull_meV_per_atom": 92}, "notes_on_the_results": {"notes": ["By their coarse meshes of k-points, the list's energies can be several meV off.", "Spins are parallel out to 4.59 Å, and opposed in all of the Co–Co pairs at 5.25 Å and in none at 5.32 Å. The spins form alternating (001) layers, 5.3 Å apart.", "This is the lowest state found from 12 collinear starts. The list's distances and energies, per Co, are from rougher runs with fewer k-points, on the structure relaxed from parallel spins. With the two compared states relaxed and with the full k-points, this state lies 17.8 meV per Co below parallel spins. The list leaves out further states, from +57 up."]}}